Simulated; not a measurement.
{"material": "amorphous Al₀.₆Be₀.₄O₁.₃ on GaN", "family": "amorphous insulators on GaN and silicon carbide", "design": {"channel": "GaN", "host": "Al", "guest": "Be", "share": 0.4, "nitrogen": 0}, "what": "one cell of amorphous Al₀.₆Be₀.₄O₁.₃", "formula": "Al34Be23O74", "method": "Quenched from the melt with the learned potential PET-MAD, which also gave the vibrations, and relaxed with its cell in r²SCAN (our DFT code). The gap with vibrations is from one snapshot, so its difference from the gap at rest is noisy. A gap is at Γ. It passes over one filled level for every 20 anions, and up to as many empty ones that are spread over fewer than ten atoms. The optical permittivity is from r²SCAN in VASP.", "check_against_measurements": {"summary": "Barriers for holes were compared with 18 photoemission values from three groups, mostly of simple oxides on GaN. A change of insulator within one group's values was 0.63 eV off, against 1.03 eV for predicting no change, but among the metal oxides alone it was hardly better than predicting no change. Barriers for electrons failed the same check (1.6 eV off, no better than no change), and oxynitrides, the interface's own dipole and the other properties are unchecked.", "properties": {"barrier for holes": {"bar": "missed, with an error in a change of 0.63 eV, where 0.5 was allowed and predicting no change gives 1.03", "least_change_taken_as_resolved": "0.65 eV"}}, "failed": {"barrier for electrons": "an error in a change of 1.63 eV, against a bar of 0.50 and 1.60 for predicting no change"}}, "known_limit": "Against 12 measured cases on GaN and SiC, ten of this method's conduction edges were within about 0.8 eV, as often high as low. MgO's was about 3 eV too low, and that of an oxide of Al and Ti 1.5 eV too high. So a change in the barrier for electrons between insulators was no better than predicting none.", "caveats": ["By our own rule, a cell is partly crystallised if its cations' strongest Bragg peak is over half a perfect crystal's. Glassy ones have 0.15 to 0.4 of it, and some lie between.", "The hybrid's gaps of these glasses can miss those of real films by about 2 eV either way. Silica's is 9.9 eV against a measured 8.9 (Afanas'ev and Stesmans, 2000), and MgO's barriers on GaN are 2.3 eV for holes and 0.1 for electrons, against a measured 1.2 and 2.8 (Supardan and colleagues, 2019)."], "quench_ps": 14.1, "partly_crystallised": false, "density_g_cm3": 2.647, "optical_permittivity_zz": 2.61, "gap_ev": {"r2scan": 4.324, "hse06": 5.403, "dielectric_dependent_pbe0": 7.47, "dielectric_dependent_pbe0_with_vibrations": 7.214}, "cations": {"Al": {"anions_around": 4.324, "median_bond_angstrom": 1.797}, "Be": {"anions_around": 3.391, "median_bond_angstrom": 1.583}}, "largest_force_left_ev_angstrom": 0.04, "structure_from_learned_potential": {"lattice_angstrom": [[11.304, 0.0, 0.0], [0.0, 11.304, 0.0], [0.0, 0.0, 11.304]], "sites_fractional": [["O", 0.7787, 0.0205, 0.4917], ["Al", 0.3237, 0.0504, 0.7652], ["Al", 0.2874, 0.7793, 0.4341], ["Be", 0.7339, 0.7545, 0.1733], ["O", 0.3658, 0.1417, 0.5462], ["O", 0.9499, 0.7027, 0.8806], ["O", 0.5813, 0.587, 0.8242], ["O", 0.2733, 0.6877, 0.3203], ["Al", 0.7136, 0.1896, 0.0383], ["O", 0.3042, 0.9675, 0.8981], ["Al", 0.8403, 0.7197, 0.4015], ["O", 0.9291, 0.5411, 0.0841], ["O", 0.8896, 0.5357, 0.7234], ["Be", 0.5398, 0.845, 0.1717], ["O", 0.5545, 0.9728, 0.5356], ["O", 0.7842, 0.3237, 0.703], ["O", 0.9437, 0.829, 0.3548], ["Be", 0.9492, 0.5775, 0.5917], ["Al", 0.8175, 0.4439, 0.1506], ["O", 0.0521, 0.6734, 0.645], ["O", 0.1831, 0.4657, 0.6466], ["O", 0.4142, 0.285, 0.3904], ["Be", 0.1575, 0.3753, 0.1986], ["O", 0.5953, 0.1191, 0.1251], ["O", 0.5442, 0.0905, 0.3534], ["Al", 0.3776, 0.8525, 0.9856], ["O", 0.9039, 0.8758, 0.6377], ["O", 0.4823, 0.0794, 0.7688], ["Al", 0.2928, 0.6316, 0.9327], ["Al", 0.2832, 0.572, 0.6541], ["Al", 0.056, 0.9281, 0.3879], ["Be", 0.6404, 0.582, 0.3034], ["O", 0.2072, 0.1405, 0.7339], ["Be", 0.3632, 0.787, 0.6901], ["Be", 0.6553, 0.3049, 0.6638], ["O", 0.6935, 0.9541, 0.7363], ["Al", 0.7804, 0.0576, 0.8165], ["Al", 0.489, 0.4662, 0.7844], ["O", 0.1357, 0.5726, 0.9086], ["Al", 0.2881, 0.0028, 0.5186], ["O", 0.013, 0.1465, 0.3024], ["O", 0.5574, 0.8622, 0.3065], ["Al", 0.1618, 0.8949, 0.9124], ["Al", 0.4843, 0.6002, 0.5285], ["Be", 0.9645, 0.733, 0.2379], ["O", 0.4425, 0.7158, 0.9556], ["O", 0.4244, 0.501, 0.641], ["Be", 0.4622, 0.0562, 0.1333], ["O", 0.0154, 0.3026, 0.7032], ["Al", 0.3794, 0.2607, 0.237], ["O", 0.1096, 0.8439, 0.777], ["O", 0.352, 0.1168, 0.1859], ["O", 0.1331, 0.9476, 0.2512], ["Al", 0.5009, 0.1771, 0.476], ["O", 0.749, 0.182, 0.2995], ["Al", 0.8923, 0.2127, 0.234], ["Be", 0.6134, 0.7564, 0.3749], ["Al", 0.0419, 0.1679, 0.4514], ["Al", 0.5907, 0.6533, 0.9787], ["Al", 0.5414, 0.9486, 0.6902], ["O", 0.7021, 0.7983, 0.4845], ["Be", 0.7262, 0.691, 0.582], ["O", 0.6098, 0.6249, 0.6056], ["O", 0.7178, 0.698, 0.2974], ["O", 0.3648, 0.9133, 0.4179], ["O", 0.9144, 0.3693, 0.2528], ["O", 0.1333, 0.3651, 0.0631], ["O", 0.9992, 0.4725, 0.5035], ["O", 0.9282, 0.618, 0.3123], ["Al", 0.1746, 0.1058, 0.236], ["Be", 0.6814, 0.9311, 0.5015], ["O", 0.4984, 0.8011, 0.7247], ["O", 0.7378, 0.7357, 0.7254], ["Be", 0.1021, 0.8678, 0.142], ["O", 0.8622, 0.1567, 0.0912], ["Al", 0.1966, 0.6259, 0.2075], ["O", 0.065, 0.9319, 0.0244], ["O", 0.4534, 0.9243, 0.0985], ["O", 0.4553, 0.3567, 0.1455], ["O", 0.8421, 0.6407, 0.5318], ["O", 0.2239, 0.2761, 0.2696], ["O", 0.8695, 0.0952, 0.6918], ["O", 0.5528, 0.3192, 0.7581], ["O", 0.8629, 0.7735, 0.1411], ["O", 0.8932, 0.2313, 0.4884], ["Al", 0.9062, 0.396, 0.7784], ["O", 0.538, 0.6227, 0.3852], ["Be", 0.5918, 0.689, 0.7285], ["O", 0.1564, 0.8578, 0.5007], ["Al", 0.8901, 0.6818, 0.0235], ["Al", 0.9811, 0.0709, 0.005], ["O", 0.3268, 0.93, 0.6583], ["O", 0.6355, 0.2342, 0.5408], ["O", 0.7142, 0.3424, 0.0757], ["Al", 0.053, 0.8293, 0.6298], ["O", 0.377, 0.479, 0.8973], ["O", 0.1349, 0.2851, 0.5002], ["O", 0.0103, 0.0252, 0.5085], ["O", 0.2915, 0.5692, 0.0919], ["O", 0.8684, 0.0033, 0.9224], ["Be", 0.8898, 0.0022, 0.5799], ["Al", 0.2711, 0.237, 0.4469], ["Al", 0.7541, 0.1661, 0.4533], ["O", 0.0852, 0.7317, 0.1669], ["Be", 0.1087, 0.2379, 0.0142], ["O", 0.1275, 0.4915, 0.2624], ["Al", 0.088, 0.679, 0.8], ["Al", 0.4084, 0.4738, 0.0529], ["Al", 0.82, 0.6398, 0.8132], ["O", 0.1044, 0.1385, 0.1017], ["O", 0.7526, 0.6416, 0.955], ["O", 0.6212, 0.7625, 0.1002], ["Be", 0.6317, 0.1248, 0.2556], ["Al", 0.9928, 0.4843, 0.3477], ["O", 0.2021, 0.0938, 0.4096], ["O", 0.2795, 0.6813, 0.7686], ["Al", 0.8928, 0.2334, 0.6404], ["O", 0.0521, 0.1794, 0.9038], ["Be", 0.6048, 0.4202, 0.1326], ["Be", 0.0997, 0.2038, 0.7795], ["Be", 0.7883, 0.8583, 0.7062], ["O", 0.6767, 0.1591, 0.8853], ["Al", 0.0437, 0.4729, 0.9914], ["Be", 0.4976, 0.9529, 0.3937], ["O", 0.2368, 0.7787, 0.9868], ["O", 0.3502, 0.6942, 0.5558], ["Be", 0.0951, 0.3976, 0.5755], ["Be", 0.5604, 0.1877, 0.8119], ["O", 0.553, 0.5256, 0.0582], ["O", 0.6867, 0.479, 0.2346], ["O", 0.935, 0.3926, 0.9223]]}, "structure_after_r2scan": {"lattice_angstrom": [[11.108, -0.095, 0.089], [-0.095, 11.422, -0.019], [0.089, -0.019, 11.418]], "sites_fractional": [["O", 0.7787, 0.02, 0.4938], ["Al", 0.3221, 0.0487, 0.7652], ["Al", 0.287, 0.7794, 0.4374], ["Be", 0.7341, 0.7518, 0.174], ["O", 0.3663, 0.1432, 0.5433], ["O", 0.9533, 0.7016, 0.8802], ["O", 0.5822, 0.5879, 0.8238], ["O", 0.2707, 0.6874, 0.3256], ["Al", 0.7129, 0.1915, 0.0383], ["O", 0.3064, 0.968, 0.899], ["Al", 0.8408, 0.7161, 0.4019], ["O", 0.9286, 0.5397, 0.0829], ["O", 0.8892, 0.5355, 0.7239], ["Be", 0.5389, 0.8441, 0.1739], ["O", 0.5555, 0.9598, 0.5365], ["O", 0.7829, 0.3247, 0.701], ["O", 0.9444, 0.8255, 0.353], ["Be", 0.952, 0.5777, 0.5926], ["Al", 0.8158, 0.4432, 0.1521], ["O", 0.0563, 0.674, 0.6476], ["O", 0.1806, 0.4658, 0.6441], ["O", 0.4166, 0.284, 0.3835], ["Be", 0.1566, 0.3757, 0.1971], ["O", 0.5949, 0.1182, 0.1287], ["O", 0.5475, 0.0872, 0.3589], ["Al", 0.3784, 0.8527, 0.9845], ["O", 0.9059, 0.8801, 0.64], ["O", 0.4829, 0.0816, 0.7651], ["Al", 0.2932, 0.6318, 0.9339], ["Al", 0.2803, 0.5735, 0.6546], ["Al", 0.0559, 0.9263, 0.3888], ["Be", 0.6368, 0.581, 0.3036], ["O", 0.2017, 0.1316, 0.7302], ["Be", 0.3624, 0.788, 0.6907], ["Be", 0.6529, 0.3073, 0.6613], ["O", 0.6923, 0.9537, 0.7406], ["Al", 0.7793, 0.0596, 0.8175], ["Al", 0.488, 0.4675, 0.7842], ["O", 0.1361, 0.5704, 0.9084], ["Al", 0.2866, 0.0043, 0.5192], ["O", 0.0137, 0.1515, 0.2996], ["O", 0.5592, 0.8609, 0.3079], ["Al", 0.16, 0.8948, 0.9133], ["Al", 0.4847, 0.6022, 0.5315], ["Be", 0.9658, 0.7302, 0.2375], ["O", 0.4434, 0.7172, 0.9554], ["O", 0.4232, 0.5037, 0.6432], ["Be", 0.461, 0.0533, 0.1347], ["O", 0.0155, 0.3007, 0.7056], ["Al", 0.3788, 0.2606, 0.2321], ["O", 0.112, 0.8447, 0.7779], ["O", 0.3511, 0.1159, 0.1865], ["O", 0.1303, 0.9504, 0.251], ["Al", 0.5009, 0.1829, 0.471], ["O", 0.751, 0.1798, 0.3012], ["Al", 0.8931, 0.2143, 0.2317], ["Be", 0.6141, 0.7552, 0.3747], ["Al", 0.0411, 0.1684, 0.4476], ["Al", 0.5908, 0.6544, 0.9795], ["Al", 0.5393, 0.9475, 0.6899], ["O", 0.7069, 0.7951, 0.482], ["Be", 0.7303, 0.6934, 0.5844], ["O", 0.6111, 0.6282, 0.6073], ["O", 0.7175, 0.6956, 0.2968], ["O", 0.3631, 0.914, 0.4192], ["O", 0.9126, 0.3701, 0.2524], ["O", 0.1321, 0.3653, 0.0628], ["O", 0.9994, 0.4733, 0.5016], ["O", 0.9282, 0.6155, 0.3119], ["Al", 0.1728, 0.1074, 0.2344], ["Be", 0.6842, 0.9256, 0.5015], ["O", 0.4975, 0.8005, 0.7275], ["O", 0.741, 0.7372, 0.7272], ["Be", 0.1008, 0.8695, 0.1435], ["O", 0.8623, 0.1591, 0.0906], ["Al", 0.198, 0.6269, 0.2102], ["O", 0.0632, 0.9321, 0.0265], ["O", 0.452, 0.922, 0.1006], ["O", 0.4531, 0.3562, 0.1386], ["O", 0.8469, 0.6424, 0.5332], ["O", 0.2227, 0.2775, 0.2656], ["O", 0.869, 0.097, 0.6918], ["O", 0.5498, 0.3208, 0.7577], ["O", 0.8657, 0.7689, 0.1403], ["O", 0.8935, 0.2305, 0.4897], ["Al", 0.9062, 0.3966, 0.7774], ["O", 0.5353, 0.622, 0.3882], ["Be", 0.5915, 0.6905, 0.7303], ["O", 0.1545, 0.859, 0.503], ["Al", 0.8928, 0.6791, 0.0226], ["Al", 0.982, 0.0719, 0.0048], ["O", 0.3298, 0.9309, 0.6576], ["O", 0.6351, 0.2351, 0.5396], ["O", 0.7122, 0.3422, 0.0771], ["Al", 0.0538, 0.828, 0.6341], ["O", 0.375, 0.4808, 0.8983], ["O", 0.1355, 0.286, 0.4973], ["O", 0.0098, 0.0271, 0.5034], ["O", 0.2921, 0.5725, 0.0925], ["O", 0.8677, 0.0065, 0.9215], ["Be", 0.8909, 0.0044, 0.5808], ["Al", 0.2724, 0.2355, 0.4443], ["Al", 0.7539, 0.1627, 0.4533], ["O", 0.0898, 0.7333, 0.1686], ["Be", 0.1105, 0.2385, 0.0146], ["O", 0.1287, 0.4911, 0.2615], ["Al", 0.0948, 0.6795, 0.8014], ["Al", 0.4058, 0.4742, 0.0512], ["Al", 0.8201, 0.6397, 0.8135], ["O", 0.107, 0.1385, 0.0993], ["O", 0.7529, 0.6434, 0.955], ["O", 0.62, 0.761, 0.1031], ["Be", 0.6332, 0.1217, 0.2575], ["Al", 0.9921, 0.484, 0.3473], ["O", 0.2036, 0.0952, 0.4068], ["O", 0.2766, 0.6802, 0.7695], ["Al", 0.8923, 0.2341, 0.6401], ["O", 0.0548, 0.1814, 0.9047], ["Be", 0.6012, 0.4207, 0.13], ["Be", 0.0977, 0.202, 0.7782], ["Be", 0.7898, 0.8608, 0.7122], ["O", 0.6748, 0.1614, 0.8868], ["Al", 0.0429, 0.47, 0.9898], ["Be", 0.5, 0.9503, 0.3984], ["O", 0.2347, 0.7781, 0.9814], ["O", 0.3491, 0.6954, 0.558], ["Be", 0.0966, 0.3994, 0.5683], ["Be", 0.5591, 0.1902, 0.8118], ["O", 0.5531, 0.5261, 0.0566], ["O", 0.6818, 0.4787, 0.2341], ["O", 0.9323, 0.3922, 0.9201]]}, "run_times": ["r²SCAN and HSE06 on the channel's crystal in our DFT code (4 atoms): 11 s on 16 vCPUs (Intel Xeon).", "melt, quench and vibrations of the glass with PET-MAD, 6 runs (131 atoms): 3,506 to 3,653 s each on 4 vCPUs (AMD EPYC).", "r²SCAN relaxation of the glass in our DFT code, 6 runs (131 atoms): 141 to 347 s each on 16 vCPUs (AMD EPYC, Intel Xeon).", "levels of the glass in our DFT code, once with HSE06 and twice with dielectric-dependent PBE0, 6 runs (131 atoms): 194 to 247 s each on 16 vCPUs (AMD EPYC, Intel Xeon).", "melt and quench of the insulator on the channel with PET-MAD, 10 runs (315 atoms): 1,652 to 4,198 s each on 16 vCPUs (AMD EPYC).", "r²SCAN relaxation of the stack in our DFT code, 10 runs (405 atoms): 335 to 1,091 s each on 16 vCPUs (AMD EPYC, Intel Xeon)."]}